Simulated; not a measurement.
{"formula": "SrNpO2(SeO3)2", "space_group": "P-1", "property": "magnetic ground state among collinear orders", "method": {"name": "r²SCAN", "program": "dft", "known_error": "On compounds of Ce, Yb and the actinides in our tests, it told rightly whether a magnet has a net moment or is an antiferromagnet in 29 of 41, and gave moments to 30 of 43 that have no magnetic order."}, "notes": ["The moments are spins alone, and a site's is that within a sphere whose radius is about 0.4 of its atom's shortest bond.", "A label such as O2 counts that element's sites, in the structure's order.", "The values with spin–orbit coupling rest on a further run, with no atom moved and the spins started along c. All the others leave it out. A small change in an actinide's spin doesn't show that the coupling matters little.", "A partly filled 5f shell has several states in r²SCAN, and a calculation can end in one that is up to 0.1 eV per atom above the lowest, with another gap and another ranking of the magnetic orders.", "The moments on neptunium are the spins alone, without the orbital moment, which opposes the spin and is usually as large or larger. The real moments on neptunium, and their order, may be quite different, or they may vanish.", "r²SCAN puts the filled 5f levels of neptunium too high and the empty ones too low, so the real gap may be much wider than r²SCAN's, as it was by 1.5 to 2 eV in our tests of three dioxides.", "With spin–orbit coupling a gap in r²SCAN is usually too narrow, so it needn't be nearer the real one than the gap without."], "caution": "Some of these results are doubtful; see the notes after them.", "values": {"magnetic_order": "antiferromagnetic", "kind_of_order_is_decided_in_this_method": false, "net_moment_μB_per_formula_unit": 0.0, "site_moments_μB": {"Np": [0.8, -0.8], "O2": [0.04, -0.04], "O6": [0.03, -0.03]}, "with_spin_orbit": {"sizes_of_spin_moments_μB": {"Np": 0.73}}, "without_it_on_the_same_k_points": {"sizes_of_spin_moments_μB": {"Np": 0.8}}, "list_of_orders": [{"order": "spins opposed in all of the Np–Np pairs at 4.29 Å, all at 5.70 Å, all at 6.01 Å and none at 7.62 Å", "energy_meV_per_magnetic_atom": -0.3}, {"order": "spins opposed in all of the Np–Np pairs at 4.29 Å, all at 5.70 Å, all at 6.01 Å and all at 7.62 Å", "energy_meV_per_magnetic_atom": -0.3}, {"order": "the ground state's order (spins opposed in all of the Np–Np pairs at 4.29 Å, none at 5.70 Å, all at 6.01 Å and all at 7.62 Å)", "energy_meV_per_magnetic_atom": -0.3}, {"order": "spins opposed in all of the Np–Np pairs at 4.29 Å, none at 5.70 Å, none at 6.01 Å and none at 7.62 Å", "energy_meV_per_magnetic_atom": -0.3}, {"order": "parallel spins", "energy_meV_per_magnetic_atom": 0}]}, "structure": {"cell": {"a": 5.7, "b": 6.807, "c": 11.271, "alpha": 104.16, "beta": 93.84, "gamma": 109.89}, "sites": [["Sr", "2i", 0.1646, 0.2516, 0.4378], ["Np", "2i", 0.3315, 0.7309, 0.8361], ["Se", "2i", 0.196, 0.1861, 0.8767], ["Se", "2i", 0.2308, 0.6964, 0.3411], ["O", "2i", 0.0577, 0.5172, 0.6574], ["O", "2i", 0.0651, 0.656, 0.9094], ["O", "2i", 0.1774, 0.8968, 0.4409], ["O", "2i", 0.1847, 0.9795, 0.7526], ["O", "2i", 0.3821, 0.4125, 0.8416], ["O", "2i", 0.4041, 0.1963, 0.2422], ["O", "2i", 0.4223, 0.6277, 0.4275], ["O", "2i", 0.4033, 0.1351, 0.9717]], "relaxed_in": "r²SCAN", "starting_structure": "a guess, made by putting other elements into another crystal's structure, and relaxing or resizing it with learned potentials"}, "ground_state": {"method": "r²SCAN", "program": "dft", "energy_above_hull_meV_per_atom": 0}, "notes_on_the_results": {"notes": ["By their coarse meshes of k-points, the list's energies can be several meV off.", "The lowest orders that were compared lie within 1 meV per magnetic atom of each other, so in this method the crystal would order only below about 10 K, if at all, unless other pairs of spins couple more strongly.", "The magnetic order is undecided, since the lowest states are too close to rank with confidence. One of them has a net moment of 1.0 μB per formula unit, and the values are for another. Spins are opposed in all of the Np–Np pairs at 4.29 Å and in none at 5.70 Å. The spins form alternating (001) layers, 3.5 to 7.2 Å apart.", "This is the lowest state found from 17 collinear starts. The list's distances and energies, per Np, are from rougher runs with fewer k-points, on the structure relaxed from parallel spins. With the full k-points, and relaxed only where that promised a gain, this state lies 0.3 meV per Np below parallel spins. Relaxing this order promised next to no gain, so its structure is the one to which the parallel start relaxed. The gap depends on the order: in r²SCAN and on the same k-points, another state, with a net moment of 1.0 μB per formula unit, has a gap that is 0.12 eV narrower. The list leaves out further states, from −0.3 up."]}}